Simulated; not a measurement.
{"material": "amorphous SiO₂/largely crystalline HfO₂ with an oxide layer of 75% Zr and 25% Hg", "family": "dipole layers between amorphous silica and largely crystalline hafnia", "design": {"dopant": "Zr", "codopant": "Hg", "share": 25}, "added_cations_1e14_per_cm2": {"Hg": 1.81, "Zr": 5.44}, "method": "Learned potentials made this structure. NEP89 quenched the two films, and PET-MAD relaxed them, and then, with every mass set to 25 u, melted the middle of the stack at 5000 K, held it at 3200 K for 4.5 ps, cooled it to 1400 K in 9 ps and then to 100 K, and relaxed it. r²SCAN at 500 eV (PAW, Γ point, dipole correction) then relaxed it for up to 12 steps, towards 0.12 eV/Å. Atoms tagged 0 stayed where the potentials put them, and those tagged 2 moved as one body. The undoped stacks' and crystalline oxides' values were calculated beforehand in the DFT code, with the same PAW files. A threshold shift is the vacuum step of a blank, which is the same stack with a layer of HfO₂, less this stack's.", "check_against_measurements": "This method missed its check: for six elements, differences between mean shifts were 0.32 V off, where 0.25 was allowed and predicting no change gives 0.44. That supports a large change's direction, and not its size. The other quantities are unchecked. No measured shift was compared for Hg. No measured shift was compared for Zr.", "limits": "There is no silicon channel, gate metal or fixed charge, and the layer was put at the interface by hand. The potentials have no explicit long-range electrostatics. PET-MAD's energies favour large dipoles more than r²SCAN's do, so it probably exaggerates differences between layers. The slab's free faces can set its gap. The melt's height is fixed by an assumed volume for each oxide, which the added thickness mostly repeats.", "note": "This is one small glass. Its step scatters from glass to glass by 0.6 to 1.2 V, depending on the layer, so only the mean of many is a prediction. A state's shares are as the DFT code divides it among the atoms, and another division would give other shares.", "zero_of_the_shifts": "The blank only adds HfO₂ to HfO₂, which should shift nothing, yet its vacuum step lies 0.26 ± 0.05 V from that of the stack with no layer, for an unknown cause. So the zero of these shifts is unsure by about that much, and those from the blank were mostly more negative than the measured ones.", "threshold_shift_of_all_cells_V": {"mean": -0.465, "standard_error": 0.078, "cells": 104, "mean_from_the_stack_with_no_layer": -0.166}, "r2SCAN": {"vacuum_step_hafnia_less_silica_eV": 0.199, "slab_gap_eV": 0.765, "highest_filled_state_shares": {"Si": 0.0, "O": 0.79, "Hf": 0.04, "Zr": 0.01, "Hg": 0.16}, "lowest_empty_state_shares": {"Si": 0.03, "O": 0.46, "Hf": 0.0, "Zr": 0.01, "Hg": 0.5}, "threshold_shift_V": -1.44, "largest_force_left_eV_per_angstrom": 1.396, "dopants": {"Hg": {"effective_coordination_number": 3.82, "oxygen_bond_angstrom": 2.272, "share_of_its_oxygens_on_Si": 0.44, "share_of_its_oxygens_on_Hf": 0.67}, "Zr": {"effective_coordination_number": 5.09, "oxygen_bond_angstrom": 2.08, "share_of_its_oxygens_on_Si": 0.39, "share_of_its_oxygens_on_Hf": 0.64}}, "Si_O_Si_bridges": 40, "oxygens_on_one_Si": 16, "O_O_bonds": 0}, "structure_from_the_learned_potentials": {"cell_angstrom": [10.5, 10.5, 29.0], "elements": "Si Si O O O O Si Si O Si Si Si O O Si O O O O O Si Si Si O Si Si O O Si Si O Si O O O O O Si Si O O O O O O O O O O O Si O Si O O O Si O O O Si O O O O O O O O Si Si O O O O O Hf Hf Hf O O O Hf O O O O O Hf O Hf O Hf O O O O Hf O O Hf O Hf Hf Hf O O Hf Hf O Hf O O O O O Hf O O O O O Hf Hf Hf O Hf O Hf O O O O O O Hf O O O O O Hf O Hf Zr Zr O O Zr Hg O O O Zr O O O O O Hg O O O O Zr Zr", "tags": "1110111010001000001010101001111100010000111001100100101001011110011001011121111112121222212121211222122211121122221211122121211222111122222211211111111111111111111111", "positions_angstrom": [[9.69, 0.199, 11.594], [8.164, 0.992, 9.14], [1.88, 5.698, 9.493], [2.651, 1.291, 7.156], [1.436, 0.821, 9.486], [5.775, 8.851, 12.389], [4.164, 2.296, 14.968], [8.625, 1.405, 6.046], [2.95, 8.973, 13.745], [2.862, 2.906, 7.086], [1.826, 6.92, 8.439], [10.411, 3.842, 5.997], [5.734, 6.41, 11.423], [6.499, 3.457, 7.32], [7.624, 4.631, 7.364], [4.256, 3.054, 6.165], [7.015, 5.874, 6.54], [8.949, 10.359, 5.624], [4.207, 1.183, 13.818], [7.37, 8.236, 5.498], [8.084, 0.734, 14.006], [3.783, 0.12, 7.193], [2.691, 4.335, 9.89], [3.461, 9.398, 6.162], [6.641, 7.74, 11.628], [7.291, 8.768, 8.704], [8.755, 1.414, 7.69], [8.712, 6.797, 14.866], [0.734, 2.111, 10.295], [8.58, 3.768, 9.953], [0.136, 1.514, 11.692], [3.248, 4.993, 14.577], [2.096, 7.242, 5.293], [6.136, 8.044, 7.814], [7.091, 1.838, 5.56], [1.502, 6.515, 17.403], [9.135, 4.276, 6.909], [0.604, 6.722, 5.78], [6.324, 7.329, 6.351], [3.176, 3.6, 8.545], [5.602, 3.015, 15.281], [6.539, 0.772, 18.146], [7.663, 2.375, 9.873], [7.843, 4.937, 8.928], [9.776, 2.42, 5.415], [7.308, 8.11, 10.17], [1.57, 8.454, 9.058], [1.421, 3.504, 6.58], [3.222, 7.095, 7.616], [10.063, 3.055, 9.564], [3.409, 7.758, 6.138], [8.639, 8.682, 7.745], [4.257, 5.893, 11.816], [4.869, 7.239, 5.629], [7.93, 7.324, 12.553], [10.0, 7.893, 5.515], [8.78, 8.806, 6.097], [10.422, 9.364, 12.178], [7.026, 10.352, 8.952], [8.71, 4.461, 11.406], [6.494, 3.913, 16.297], [2.601, 9.673, 11.107], [1.826, 3.237, 10.696], [5.224, 0.85, 6.969], [3.758, 9.966, 8.654], [1.899, 5.84, 14.694], [4.233, 5.402, 13.349], [0.204, 5.249, 5.16], [0.657, 6.54, 7.398], [2.326, 9.88, 9.558], [5.748, 2.313, 6.448], [9.282, 0.191, 10.017], [4.045, 5.192, 15.963], [8.78, 0.85, 19.572], [7.976, 2.522, 23.835], [9.985, 4.559, 14.647], [9.298, 8.442, 13.799], [5.106, 4.084, 19.664], [5.391, 7.812, 19.566], [7.405, 7.779, 18.854], [1.812, 8.997, 17.177], [2.727, 6.026, 23.828], [0.11, 10.162, 16.433], [10.418, 2.524, 23.778], [9.349, 6.255, 17.393], [7.978, 6.02, 23.83], [2.72, 9.525, 23.832], [10.372, 7.777, 21.821], [9.123, 7.773, 23.407], [8.302, 0.252, 12.428], [6.536, 9.521, 22.307], [0.899, 2.576, 20.094], [9.124, 0.77, 23.41], [5.91, 5.943, 20.177], [7.649, 4.268, 22.018], [0.862, 6.114, 20.048], [0.741, 1.267, 15.441], [3.87, 0.773, 23.408], [5.122, 0.772, 21.823], [7.651, 0.769, 22.022], [3.334, 10.236, 17.15], [5.123, 7.771, 21.821], [3.87, 7.774, 23.405], [3.873, 4.274, 23.409], [0.269, 0.64, 19.578], [6.399, 9.572, 20.212], [1.467, 0.792, 17.949], [1.287, 6.026, 22.302], [7.55, 6.952, 16.925], [8.756, 3.881, 19.343], [6.536, 6.02, 22.306], [7.65, 7.773, 22.019], [5.122, 4.272, 21.824], [10.374, 0.773, 21.822], [1.326, 9.545, 20.221], [10.419, 6.025, 23.775], [3.519, 6.292, 17.479], [6.056, 3.733, 17.896], [3.25, 7.51, 19.214], [2.4, 7.777, 22.013], [2.402, 0.776, 22.016], [6.65, 0.226, 14.421], [6.536, 2.519, 22.308], [7.868, 2.352, 18.427], [1.284, 9.526, 22.302], [9.201, 10.236, 14.721], [5.243, 0.834, 19.715], [10.414, 9.526, 23.777], [1.287, 2.525, 22.304], [2.725, 2.525, 23.833], [6.48, 2.525, 20.182], [3.975, 4.659, 10.791], [4.237, 9.847, 18.841], [6.726, 5.42, 15.874], [5.161, 9.521, 23.775], [9.124, 4.27, 23.405], [5.167, 2.521, 23.781], [5.169, 6.025, 23.781], [7.972, 9.522, 23.84], [2.401, 4.275, 22.018], [3.483, 4.791, 18.734], [0.097, 4.328, 19.4], [10.373, 4.271, 21.819], [1.27, 7.862, 19.006], [0.163, 6.271, 15.814], [1.882, 8.298, 12.386], [3.964, 2.332, 19.523], [7.909, 8.886, 16.601], [7.952, 9.674, 18.438], [4.9, 1.576, 10.957], [5.358, 7.108, 17.65], [0.382, 3.813, 17.4], [3.694, 1.619, 16.39], [9.103, 5.53, 13.098], [3.066, 6.94, 11.611], [10.044, 9.335, 18.401], [0.217, 8.327, 15.258], [9.266, 1.173, 17.153], [3.034, 3.377, 14.51], [2.415, 2.92, 17.745], [8.605, 2.226, 14.199], [0.021, 6.874, 12.899], [4.522, 9.371, 15.878], [7.977, 3.234, 16.554], [9.902, 2.697, 15.719], [4.865, 9.813, 13.971]]}, "structure_after_r2SCAN": {"cell_angstrom": [10.5, 10.5, 29.0], "elements": "Si Si O O O O Si Si O Si Si Si O O Si O O O O O Si Si Si O Si Si O O Si Si O Si O O O O O Si Si O O O O O O O O O O O Si O Si O O O Si O O O Si O O O O O O O O Si Si O O O O O Hf Hf Hf O O O Hf O O O O O Hf O Hf O Hf O O O O Hf O O Hf O Hf Hf Hf O O Hf Hf O Hf O O O O O Hf O O O O O Hf Hf Hf O Hf O Hf O O O O O O Hf O O O O O Hf O Hf Zr Zr O O Zr Hg O O O Zr O O O O O Hg O O O O Zr Zr", "tags": "1110111010001000001010101001111100010000111001100100101001011110011001011121111112121222212121211222122211121122221211122121211222111122222211211111111111111111111111", "positions_angstrom": [[9.77, 0.136, 11.535], [8.151, 0.994, 9.13], [1.873, 5.684, 9.498], [2.651, 1.291, 7.156], [1.47, 0.795, 9.442], [5.958, 8.726, 12.502], [4.391, 2.354, 14.878], [8.625, 1.405, 6.046], [3.108, 9.202, 13.696], [2.862, 2.906, 7.086], [1.826, 6.92, 8.439], [10.411, 3.842, 5.997], [5.784, 6.471, 11.136], [6.499, 3.457, 7.32], [7.624, 4.631, 7.364], [4.256, 3.054, 6.165], [7.015, 5.874, 6.54], [8.949, 10.359, 5.624], [4.396, 1.193, 13.677], [7.37, 8.236, 5.498], [8.258, 0.739, 13.979], [3.783, 0.12, 7.193], [2.702, 4.341, 9.875], [3.461, 9.398, 6.162], [6.77, 7.672, 11.599], [7.291, 8.768, 8.704], [8.755, 1.414, 7.69], [9.003, 6.796, 14.749], [0.714, 2.075, 10.182], [8.591, 3.763, 9.926], [0.232, 1.474, 11.635], [3.5, 5.066, 14.377], [2.096, 7.242, 5.293], [6.136, 8.044, 7.814], [7.091, 1.838, 5.56], [1.912, 6.498, 17.127], [9.135, 4.276, 6.909], [0.604, 6.722, 5.78], [6.324, 7.329, 6.351], [3.176, 3.6, 8.545], [5.822, 3.053, 15.181], [6.827, 0.685, 18.045], [7.695, 2.373, 9.872], [7.843, 4.937, 8.928], [9.776, 2.42, 5.415], [7.429, 8.173, 10.191], [1.607, 8.428, 9.13], [1.421, 3.504, 6.58], [3.222, 7.095, 7.616], [10.111, 3.07, 9.493], [3.409, 7.758, 6.138], [8.639, 8.682, 7.745], [4.382, 5.941, 11.697], [4.869, 7.239, 5.629], [8.033, 7.134, 12.461], [10.0, 7.893, 5.515], [8.78, 8.806, 6.097], [10.586, 9.319, 12.027], [7.026, 10.352, 8.952], [8.791, 4.388, 11.382], [6.791, 3.907, 16.203], [2.658, 9.764, 11.166], [1.887, 3.142, 10.674], [5.224, 0.85, 6.969], [3.758, 9.966, 8.654], [2.224, 6.041, 14.251], [4.579, 5.453, 13.216], [0.204, 5.249, 5.16], [0.657, 6.54, 7.398], [2.358, 9.853, 9.582], [5.748, 2.313, 6.448], [9.332, 0.228, 9.971], [4.192, 5.179, 15.802], [9.09, 0.797, 19.446], [8.314, 2.407, 23.729], [10.359, 4.559, 14.605], [9.376, 8.386, 13.602], [5.466, 4.015, 19.612], [5.727, 7.704, 19.492], [7.759, 7.667, 18.775], [1.967, 8.988, 16.926], [3.064, 5.912, 23.722], [0.287, 10.113, 16.258], [10.755, 2.41, 23.672], [9.794, 6.375, 17.197], [8.316, 5.906, 23.724], [3.057, 9.411, 23.726], [10.709, 7.663, 21.715], [9.46, 7.659, 23.302], [8.411, 0.105, 12.411], [6.873, 9.407, 22.201], [1.197, 2.454, 20.009], [9.461, 0.656, 23.304], [6.232, 5.85, 20.047], [7.986, 4.154, 21.912], [1.152, 6.018, 19.835], [0.981, 1.196, 15.278], [4.207, 0.658, 23.302], [5.459, 0.657, 21.717], [7.988, 0.655, 21.916], [3.499, 10.185, 17.09], [5.46, 7.656, 21.715], [4.207, 7.66, 23.299], [4.21, 4.159, 23.303], [0.554, 0.505, 19.52], [6.703, 9.473, 20.076], [1.776, 0.778, 17.898], [1.624, 5.912, 22.196], [7.9, 6.909, 16.867], [8.979, 3.846, 19.199], [6.874, 5.906, 22.2], [7.987, 7.658, 21.914], [5.459, 4.157, 21.719], [10.711, 0.658, 21.716], [1.617, 9.382, 20.083], [10.756, 5.911, 23.669], [3.899, 6.236, 17.419], [6.337, 3.704, 17.769], [3.534, 7.472, 19.054], [2.737, 7.662, 21.907], [2.739, 0.661, 21.91], [6.772, 0.353, 14.404], [6.873, 2.404, 22.202], [8.15, 2.266, 18.319], [1.621, 9.412, 22.196], [9.311, 10.166, 14.654], [5.535, 0.735, 19.637], [10.751, 9.412, 23.671], [1.624, 2.41, 22.198], [3.062, 2.411, 23.727], [6.783, 2.433, 20.05], [3.967, 4.642, 10.794], [4.428, 9.838, 18.771], [7.037, 5.354, 15.634], [5.498, 9.407, 23.669], [9.461, 4.156, 23.299], [5.504, 2.407, 23.675], [5.506, 5.911, 23.675], [8.309, 9.407, 23.734], [2.738, 4.16, 21.912], [3.847, 4.724, 18.647], [0.322, 4.207, 19.407], [10.71, 4.156, 21.713], [1.484, 7.748, 18.852], [0.533, 6.359, 15.602], [1.966, 8.194, 12.595], [4.285, 2.27, 19.413], [8.242, 8.825, 16.53], [8.229, 9.617, 18.393], [3.06, 1.422, 12.111], [5.713, 7.02, 17.538], [0.647, 3.684, 17.379], [3.973, 1.472, 16.159], [9.286, 5.416, 13.109], [3.195, 7.021, 11.591], [10.329, 9.277, 18.278], [0.568, 8.373, 14.78], [9.534, 1.121, 16.993], [3.294, 3.415, 14.246], [2.703, 2.843, 17.964], [8.91, 2.182, 14.081], [0.126, 6.786, 12.709], [4.725, 9.123, 15.882], [8.242, 3.161, 16.415], [10.214, 2.676, 15.695], [5.121, 9.669, 14.088]]}, "run_times": ["melt and quench of 2 cells with the learned potential PET-MAD, 64 runs (166 atoms): 2,075 to 6,027 s each on 4 vCPUs (AMD EPYC, Intel Xeon).", "r²SCAN relaxation, 120 runs (166 atoms): 161 to 1,134 s each on 16 vCPUs (AMD EPYC, Intel Xeon).", "HSE06 single point, 3 runs (166 atoms): 475 to 554 s each on 16 vCPUs (AMD EPYC)."]}